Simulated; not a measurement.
{"formula": "Mn2HfWO8", "space_group": "Cmmm", "property": "refractive index and optical absorption", "method": {"name": "r²SCAN+U by independent particles, moved to HSE06's gap, without excitons, local fields, phonons or spin–orbit coupling", "program": "dft", "known_error": "We have no test on magnets, and in our tests on 54 other crystals with direct gaps over 1.2 eV, it missed the refractive index measured below the gap by 3% on average."}, "notes": ["In a magnet one shift for all transitions is crude, and those within an ion's own shell, which colour many such crystals, are missing. If p, d or f levels of W form a band edge, spin–orbit coupling mixes them, which can brighten a weak or forbidden transition, though not one that parity forbids, and can shrink the spread between polarisations.", "The onsets share the error of HSE06's gap. In our tests on 44 magnetic insulators of 3d metals, HSE06 missed the measured gap, mostly an edge of absorption, by 0.7 eV on average, and was usually too wide.", "The remaining notes are on the crystal's structure and ground state.", "In our tests on oxides, the gap in r²SCAN with a U missed measured ones by 0.5 eV on average, and was about as often too wide as too narrow.", "r²SCAN+U can choose the wrong magnetic order, or give one to a crystal that really has none."], "structure": {"cell": {"a": 6.509, "b": 7.029, "c": 6.022}, "sites": [["Mn", "4k", 0, 0, 0.2491], ["Hf", "2b", 0.5, 0, 0], ["W", "2c", 0.5, 0, 0.5], ["O", "4g", 0.1848, 0, 0], ["O", "4h", 0.1973, 0, 0.5], ["O", "8n", 0, 0.3162, 0.2687]], "relaxed_in": "r²SCAN+U (U = 1.7 eV on Mn and 3 eV on W)", "starting_structure": "a calculated one from the Alexandria database"}, "values": {"refractive_index_at_long_wavelengths": 2.25, "electronic_permittivity": 5.06, "refractive_index_at_589_nm": 2.34, "refractive_index_at_589_nm_by_polarisation": {"along a": 2.36, "along b": 2.16, "along c": 2.5}, "birefringence_at_long_wavelengths": 0.306, "birefringence_at_589_nm": 0.334, "abbe_number": null, "onset_of_direct_absorption_at_1_per_μm_eV": 2.98, "onset_above_band_gap_eV": 0.3, "onset_of_direct_absorption_at_10_per_μm_eV": 4.11, "direct_absorption_at_589_nm_per_μm": 0, "efficiency_of_an_ideal_solar_cell_0.5_μm_thick_by_direct_absorption_percent": 4.1}, "ground_state": {"method": "r²SCAN+U", "program": "dft", "energy_above_hull_meV_per_atom": 52, "magnetic_order": "antiferromagnetic"}, "notes_on_the_results": {"notes": ["Every transition is moved up by 1.33 eV, which makes the least direct gap 2.68 eV, as in HSE06. That is also its band gap.", "The transition across r²SCAN+U's least direct gap is forbidden or nearly so: its Kane energy 2|p|²/m is under 0.01 eV. The first transition at that point whose mean Kane energy is 1 eV or more lies 1.54 eV higher.", "Direct absorption that is under 1 per μm, but can still matter in a thick piece, begins at the least direct gap of 2.68 eV.", "Some polarisation reaches 1 per μm at 2.92 eV, and each has done so by 3.72 eV. But they don't all reach it at once until 4.06 eV. By axis, it is first reached at 2.92 eV along a, 3.62 eV along b and 3.21 eV along c.", "Up to 10 eV, the mean ε₂, smoothed, has a peak of 6.8 at 5.7 eV.", "The mean index rises by 0.0792 from 656 to 486 nm, for an Abbe number of 17.0, which doesn't count, since the crystal absorbs at or near those wavelengths.", "Sunlight (AM1.5G) offers 4.2 mA/cm² above the band gap of 2.68 eV, of which a film 500 nm thick on a mirror, with no reflection at its front, absorbs 1.9. With only the radiative loss of a perfect absorber with that gap, a film's efficiency would be 4.1%."]}, "run_times": {"this_property": ["HSE06 single point with band energies (24 atoms, 30 k-points, bands at 8 k-points, spin-polarised): 1.8 min on 16 vCPUs (AMD EPYC).", "r²SCAN+U single point with independent-particle optics, 2 runs (24 atoms, 144 k-points, spin-polarised): 63 s (1 k-point for the optics, 70 empty bands) and 30 min (104 empty bands) on 16 vCPUs (AMD EPYC).", "Together these used 8.7 vCPU-hours."]}}